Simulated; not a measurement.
{"formula": "AgAuIn2S4", "space_group": "I-42m", "property": "Pockels effect", "method": {"name": "r²SCAN perturbation theory for χ⁽²⁾, the Raman tensors and the Born charges, and r²SCAN+rVV10 finite displacements for the vibrations at Γ, in a clamped cell at 0 K and at low optical frequency", "program": "The DFT code, with our own scripts for combining those by Veithen, Gonze and Ghosez's formula", "known_error": "The error of these figures isn't known, since our tests against measurement counted no such run."}, "notes": ["If spin–orbit coupling, which this response leaves out, makes the real gap narrower than r²SCAN's is without it, the electrons' response is probably larger, and if it closes or inverts the gap these values don't hold.", "The remaining notes are on the crystal's structure and ground state.", "The ground state's two gaps alone don't show whether spin–orbit coupling has inverted the bands.", "r²SCAN+rVV10 puts Cu's and Ag's filled d levels too high, so such a compound's gap is typically 0.6 to 1.1 eV too narrow, and can close."], "caution": "Some of these results are doubtful; see the notes after them.", "structure": {"cell": {"a": 5.677, "c": 11.906}, "sites": [["Ag", "2a", 0, 0, 0], ["Au", "2b", 0, 0, 0.5], ["In", "4d", 0, 0.5, 0.25], ["S", "8i", 0.2477, 0.2477, 0.3729]], "relaxed_in": "r²SCAN+rVV10", "starting_structure": "a calculated one from the Alexandria database"}, "values": {"largest_r_pm_per_V": null, "largest_n3r_pm_per_V": null, "largest_n3r_over_the_permittivity_along_the_field_pm_per_V": null}, "ground_state": {"method": "r²SCAN+rVV10", "program": "dft", "energy_above_hull_meV_per_atom": 94, "magnetic_order": "none"}, "notes_on_the_results": {"notes": ["This run failed a check, so its figures are only in these notes, as calculated, and aren't given as values. In r²SCAN+rVV10 the gap is only 0.13 eV, under our limit of 0.3 eV, below which a response of third order may be far off. In r²SCAN+rVV10 the least direct gap is only 0.13 eV, under our limit of 0.7 eV, below which a response of third order depends strongly on the gap, and may not be converged. In r²SCAN+rVV10 the least direct gap is only 0.13 eV, under our limit of 0.3 eV, below which the response to a field may not be converged.", "No r is given. A vibration at Γ is imaginary, at 33i cm⁻¹, so in r²SCAN+rVV10 the crystal would distort, unless zero-point motion or heat holds it. The ions' response is given only at a minimum. That vibration's kinetic energy is 58% Au and 33% In. Moving the atoms along the vibration at 33i cm⁻¹ would lower the space group to Cm or C2, or further, depending on how its components are combined.", "The electrons' response keeps r²SCAN's own gap, which is about 0.2 eV on its k-mesh, though a mesh can miss the band edges. Their part of r doesn't rest on the vibrations, and in its own best directions reaches 23.4 pm/V. Their refractive index at low frequency is 3.172 for light polarised across c and 2.965 along it."]}, "run_times": {"this_property": ["r²SCAN DFPT Raman tensors and χ⁽²⁾ with their ground state (8 atoms, 4×4×4 k-mesh, 8×8×8 k-mesh for the density and further k-points of its own for the field's response): 10 min on 16 vCPUs (Intel Xeon).", "r²SCAN+rVV10 finite-difference Γ-point phonons with their ground state, 2 runs (8 atoms): 79 s (200 k-points) and 9.1 min (864 k-points) on 16 vCPUs (Intel Xeon).", "r²SCAN DFPT permittivity and Born charges with their ground state (8 atoms, 200 k-points, 600-point k-mesh for the density and further k-points of its own for the field's response): 97 s on 16 vCPUs (Intel Xeon).", "Together these used 6.0 vCPU-hours."]}}